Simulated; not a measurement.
{"formula": "PdAg4Au5", "space_group": "P4/mmm", "property": "optical response and colour of a metal", "method": {"name": "r²SCAN", "program": "dft", "known_error": "In our tests on 21 metals, its reflectance near 633 nm missed the measured one by 4 percentage points in the median, but by 19 to 28 in copper, TiN and AuAl₂, and in an earlier test by 38 in VN."}, "notes": ["The spectrum is that of independent particles, without local fields or spin–orbit coupling. The free electrons' damping isn't calculated, but taken as 0.1 eV. The transitions between bands are smeared by 0.1 eV, and their lifetimes, which would smooth peaks and dips, are left out.", "A reflectance is a flat surface's at normal incidence, and the colour is that of its mirror reflection in daylight. They and ε are means over polarisations. The film is free-standing and has that mean ε, and the sunlight is AM1.5G. The sphere is far smaller than the wavelength, and a value for a range is a mean over photon energy.", "r²SCAN puts the filled d bands of Ag and Au too high, so any transitions from them begin too low, in a true metal by some tenths of an eV.", "The lowest plasmon is taken as the first energy at which ε₁ rises through zero with an ε₂ under 2, or under 5 if that zero is sharp."], "structure": {"cell": {"a": 2.902, "c": 20.331}, "sites": [["Pd", "1a", 0, 0, 0], ["Ag", "2g", 0, 0, 0.1953], ["Ag", "2g", 0, 0, 0.3985], ["Au", "1d", 0.5, 0.5, 0.5], ["Au", "2h", 0.5, 0.5, 0.0949], ["Au", "2h", 0.5, 0.5, 0.2969]], "relaxed_in": "r²SCAN", "starting_structure": "a calculated one from the Alexandria database"}, "values": {"unscreened_plasma_energy_of_free_electrons_eV": 7.66, "least_unscreened_plasma_energy_over_polarisations_eV": 6.87, "polarisation_of_plasmon_and_onset": "across c", "lowest_plasmon_eV": null, "interband_onset_eV": null, "reflectance_percent": {"450 nm": 45, "550 nm": 71, "633 nm": 76, "650 nm": 77}, "permittivity_at_633_nm": {"ε1": -13, "ε2": 7.8}, "interband_ε2": {"0.5 eV": 41, "0.75 eV": 26, "1 eV": 13, "1.25 eV": 11, "1.5 eV": 8.4, "2 eV": 6.9, "3 eV": 7.3, "5 eV": 4.6}, "plasmonic_quality_−ε1/ε2_at_633_nm": 1.6, "colour_CIELAB": {"L*": 87, "a*": -2, "b*": 21, "C*": 21}, "sunlight_absorbed_by_an_opaque_piece_percent": 23, "daylight_through_a_10_nm_film_percent": 45, "width_of_hyperbolic_range_eV": 0.0, "absorption_of_a_small_sphere_in_water_um2_per_um3": {"400 to 700 nm": 31, "700 to 1350 nm": 2.3}, "mean_interband_ε2_from_800_to_2500_nm": 18}, "ground_state": {"method": "r²SCAN", "program": "dft", "energy_above_hull_meV_per_atom": 6, "magnetic_order": "none"}, "notes_on_the_results": {"notes": ["The free electrons' plasma energy is 7.66 eV (8.0 across c and 6.9 along c). The plasmon is given for light polarised across c, where the crystal conducts best. That polarisation's ε₁ first rises through zero at 6.32 eV, but with an ε₂ of 3.3 that is too damped to count as a plasmon. With such a loss a zero counts only if its width is under a fifth of its energy, and this one's width is more than that energy. That polarisation has no plasmon up to 24 eV.", "Up to 8 eV, the mean ε₂ of the transitions between bands has a local peak of 7.3 at 3.0 eV. For light polarised across c, the ε₂ of the transitions between bands is already over 1 at 0.3 eV, the lowest energy that is looked at, so no onset is given.", "At 633 nm, by axis, ε is −14 + 7.2i across c and −10 + 9.1i along c. Depending on the polarisation, it reflects 80% across c and 69% along c, a contrast of 11 points.", "Between 0.5 and 5 eV, a small sphere of it in water absorbs with its most prominent peak at 2.57 eV, where its cross-section for each volume is 49 μm² per μm³ and ε is −3.8 + 5.3i for the polarisation that absorbs most. By 5 eV that cross-section has risen further, to 84. The sphere's plasmon needs ε₁ near −3.5 and a small ε₂.", "From 5.92 eV to 6.31 eV, ε₁ is negative for one polarisation and positive for another. But to count as hyperbolic it has to be larger in size than ε₂ in both, and no such range is 0.05 eV wide. Within that stretch it comes nearest at 6.12 eV, where ε is −0.15 + 3.4i across c and 0.15 + 3.4i along c."]}, "run_times": {"this_property": ["r²SCAN single point with independent-particle optics (10 atoms, 484 k-points, 242-point k-mesh for the optics, 155 bands, k·p interpolation between the k-points): 2.1 min on 4 vCPUs (AMD EPYC)."]}}